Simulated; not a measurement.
{"formula": "RuRhPt4", "space_group": "P4/mmm", "property": "orbital make-up of the electronic states", "method": {"name": "r²SCAN, with Löwdin's projections of the states", "program": "our DFT code", "known_error": "In our tests on 61 crystals, our DFT code and VASP agreed within 0.05 eV on a centre and 1 point on a share nine times in ten, but another choice of orbitals often changes a share by 10 to 60% of itself, and typically moves a centre by 0.1 eV, or by 0.3 for an early metal's d and 0.7 for a metal's p."}, "notes": ["Our DFT code projects the states on free atoms' orbitals, made orthogonal by Löwdin's method, and our own script averages over energy, so counts and shares are approximate.", "A shell's centre is the mean energy of the middle 80% of its filled states, over all its element's atoms, and its marks are the means around their 10% and 90% points. Its count includes its share of the bonds, so a formally empty shell has one too.", "Energies are from the Fermi level, and states are counted down to −12 eV. A shell may have gaps between its marks, so its centre is a mean and needn't be a level. Weight in a distant band can pull a mark far out, and the centre too.", "Densities of states are of both spins, and are converged to about 5%, except beside narrow peaks and in dips. Those at the Fermi level are averaged over about 0.1 eV, so beside a steep edge they take in its tail.", "The rest of the states lies in shells that aren't named, such as most elements' outer s, or in no orbital, as between the atoms. Most metals' empty p shells aren't projected on, so their neighbours' counts and shares take in part of that weight.", "These states are calculated without spin–orbit coupling, which would split Pt 5d.", "The remaining notes are on the crystal's structure and ground state.", "The magnetic orders were compared without spin–orbit coupling, which is strong on Rh, and can change which is lowest.", "r²SCAN can give a metal moments that are too large, or that the real one lacks, and can choose the wrong order."], "caution": "The crystal's structure or ground state is in some doubt; see the notes after the results.", "values": {"filled_shells": {"Ru 4d": {"electrons_per_atom": 7.2, "centre_eV": -3.21, "lower_mark_eV": -6.3, "upper_mark_eV": -0.6}, "Rh 4d": {"electrons_per_atom": 8.1, "centre_eV": -2.92, "lower_mark_eV": -5.7, "upper_mark_eV": -0.5}, "Pt 5d": {"electrons_per_atom": 8.9, "centre_eV": -3.76, "lower_mark_eV": -6.3, "upper_mark_eV": -1.0}}, "states_at_the_fermi_level_per_eV_per_atom": 1.04, "mean_states_per_eV_per_atom_in_ranges_from_the_fermi_level": {"−1.5 to 0 eV": 1.09, "−0.3 to 0 eV": 1.07, "0 to 0.3 eV": 1.28, "0 to 1.5 eV": 0.84}, "shares_at_the_fermi_level_percent": {"Pt 5d": 50, "Ru 4d": 26, "Rh 4d": 19, "the rest": 5}, "states_at_the_fermi_level_per_eV_per_atom_of_its_element": {"Ru 4d": 1.63, "Rh 4d": 1.21, "Pt 5d": 0.78}}, "structure": {"cell": {"a": 2.743, "c": 11.792}, "sites": [["Ru", "1a", 0, 0, 0], ["Rh", "1d", 0.5, 0.5, 0.5], ["Pt", "2g", 0, 0, 0.3355], ["Pt", "2h", 0.5, 0.5, 0.159]], "relaxed_in": "r²SCAN", "starting_structure": "a calculated one from the Alexandria database"}, "ground_state": {"method": "r²SCAN", "program": "our DFT code", "energy_above_hull_meV_per_atom": 11, "magnetic_order": "antiferromagnetic", "kind_of_order_is_decided_in_this_method": false}, "notes_on_the_results": {"notes": ["Within 1.5 eV of the Fermi level the density of states, per eV and atom and averaged over about 0.1 eV, is highest (1.45) at +0.45 eV. Within 1.5 eV of the Fermi level it is lowest (0.29) at the upper end of that range.", "The remaining notes are on the crystal's structure and ground state.", "The magnetic order is undecided, since the lowest states are too close to rank with confidence."]}, "run_times": {"this_property": ["Our DFT code, r²SCAN single point with density of states, 2 runs (12 atoms, 1,728-point k-mesh for the density of states, spin-polarised): 37 s (507 k-points) and 57 s (1,083 k-points) on 16 vCPUs (AMD EPYC)."]}}